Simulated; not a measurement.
{"formula": "Sr3Sc2ZrAs6", "space_group": "C2/m", "property": "optical response and colour of a metal", "method": {"name": "r²SCAN+rVV10", "program": "dft", "known_error": "In our tests on 21 metals, its reflectance near 633 nm missed the measured one by 4 percentage points in the median, but by 19 to 28 in copper, TiN and AuAl₂, and in an earlier test by 38 in VN."}, "notes": ["The spectrum is that of independent particles, without local fields or spin–orbit coupling. The free electrons' damping isn't calculated, but taken as 0.1 eV. The transitions between bands are smeared by 0.1 eV, and their lifetimes, which would smooth peaks and dips, are left out.", "A reflectance is a flat surface's at normal incidence, and the colour is that of its mirror reflection in daylight. They and ε are means over polarisations. The film is free-standing and has that mean ε, and the sunlight is AM1.5G. The sphere is far smaller than the wavelength, and a value for a range is a mean over photon energy.", "The lowest plasmon is taken as the first energy at which ε₁ rises through zero with an ε₂ under 2, or under 5 if that zero is sharp. The strongest peak of energy loss can lie far higher. Over 8 eV ε₁ often grazes zero, so the plasmon can be many eV wide, and another zero could have counted. Its energy hasn't been tested against measurement."], "values": {"unscreened_plasma_energy_of_free_electrons_eV": 3.11, "least_unscreened_plasma_energy_over_polarisations_eV": 2.48, "polarisation_of_plasmon_and_onset": "in the direction in which the crystal conducts best", "lowest_plasmon_eV": 15.33, "interband_onset_eV": null, "reflectance_percent": {"450 nm": 28, "550 nm": 36, "633 nm": 36, "650 nm": 36}, "permittivity_at_633_nm": {"ε1": 3.7, "ε2": 9.5}, "interband_ε2": {"0.5 eV": 13, "0.75 eV": 20, "1 eV": 9.2, "1.25 eV": 11, "1.5 eV": 11, "2 eV": 9.4, "3 eV": 5.9, "5 eV": 9.6}, "colour_CIELAB": {"L*": 66, "a*": -2, "b*": 8, "C*": 8}, "sunlight_absorbed_by_an_opaque_piece_percent": 61, "daylight_through_a_10_nm_film_percent": 44, "width_of_hyperbolic_range_eV": 0.0, "absorption_of_a_small_sphere_in_water_um2_per_um3": {"400 to 700 nm": 20, "700 to 1350 nm": 9.8}, "mean_interband_ε2_from_800_to_2500_nm": 13}, "structure": {"cell": {"a": 7.027, "b": 12.182, "c": 7.386, "beta": 108.54}, "sites": [["Sr", "2a", 0, 0, 0], ["Sr", "4g", 0, 0.3328, 0], ["Sc", "4h", 0, 0.1666, 0.5], ["Zr", "2d", 0, 0.5, 0.5], ["As", "4i", 0.239, 0, 0.7103], ["As", "8j", 0.2356, 0.3344, 0.7102]], "relaxed_in": "r²SCAN+rVV10", "starting_structure": "a calculated one from the Alexandria database"}, "ground_state": {"method": "r²SCAN+rVV10", "program": "dft", "energy_above_hull_meV_per_atom": 89, "magnetic_order": "none"}, "notes_on_the_results": {"notes": ["The free electrons' plasma energy is 3.11 eV (3.4 along a, 3.4 along b and 2.5 perpendicular to the ab plane). The plasmon is given for light polarised in the direction in which the crystal conducts best. That polarisation's ε₁ first rises through zero at 1.13 eV, but with an ε₂ of 8.0 that is too damped to count as a plasmon. The lowest zero that is sharp, or has little loss, is the plasmon at 15.33 eV.", "Up to 8 eV, the mean ε₂ of the transitions between bands has local peaks of 22 at 0.7 eV, 11 at 1.4 eV, 9.6 at 5.0 eV and 6.2 at 7.3 eV. For light polarised in the direction in which the crystal conducts best, the ε₂ of the transitions between bands is already over 1 at 0.3 eV, the lowest energy that is looked at, so no onset is given. A clear window, in which it stays under 1 just above the plasmon, is looked for only where the plasmon lies under 5 eV.", "At 633 nm, depending on the polarisation, the reflectance runs from 34 to 37%, a contrast of 3 points.", "Between 0.5 and 5 eV, a small sphere of it in water absorbs with its most prominent peak at 2.66 eV, where its cross-section for each volume is 25 μm² per μm³ and ε is 0.94 + 6.8i for the polarisation that absorbs most. By 5 eV that cross-section has risen further, to 46. The sphere's plasmon needs ε₁ near −3.5 and a small ε₂.", "From 5.05 eV to 6.41 eV, ε₁ is negative for one polarisation and positive for another, and that is the widest of several such stretches. But to count as hyperbolic it has to be larger in size than ε₂ in both, and no such range is 0.05 eV wide. Within that stretch it comes nearest at 5.99 eV, where ε is −1.2 + 4.9i along b and 1.5 + 6.5i perpendicular to the ab plane."]}, "run_times": {"this_property": ["r²SCAN+rVV10 single point with independent-particle optics (12 atoms, 200 k-points, 100-point k-mesh for the optics, 191 bands, k·p interpolation between the k-points): 38 s on 16 vCPUs (AMD EPYC)."]}}